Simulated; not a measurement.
{"formula": "Cu2ZnGeSe4", "space_group": "I-42m", "property": "core-level shift in X-ray photoemission", "of": {"line": "Cu 2p", "reference": "copper, in space group 225"}, "method": {"name": "r²SCAN without spin–orbit coupling, with a core electron taken out of one atom in a supercell of 64 atoms, and the valence electrons relaxed (ΔSCF). Our own script subtracts the reference crystal's result", "program": "VASP 6.6.1", "known_error": "In our tests on 31 lines of mostly covalent crystals with a gap and no oxygen or halogen, it missed the measured shifts by 0.3 eV on average, usually too high, and by about 0.9 in diamond, AlN and ZnS, while in ionic oxides most shifts were about 1 eV too high."}, "notes": ["Counted from the valence band's top, as the known error's measurements of such crystals are too, a shift tells as much of that top as of the atom's charge. Counted from the Fermi level, as most spectra are, the line would lie higher by up to that top's real distance from the conduction band. The top is r²SCAN's, whose error differs between kinds of state, so a small shift between two crystals with unlike tops may be the functional's.", "A positive shift is a higher binding energy than the reference's. The initial-state part is from the level's depth in the ground state, and the screening part is positive where the hole is screened less well than in the reference. Satellites, vibrations and surfaces are left out.", "The level's depth is from the crystal's own cell, and the screening part from two runs of the supercell with the same settings, with the hole and without. There the hole's atom is a species of its own, and the others may have softer PAW files.", "The reference was calculated at its measured structure.", "The remaining notes are on the crystal's structure and ground state.", "Another structure of this formula, one from our own calculations in space group I-4, lies 5 meV per atom below the crystal.", "r²SCAN puts Cu's and Ag's filled d levels too high, so such a compound's gap is typically 0.6 to 1.1 eV too narrow, and can close."], "caution": "Some of these results are doubtful; see the notes after them.", "structure": {"cell": {"a": 5.58, "c": 11.187}, "sites": [["Cu", "4d", 0, 0.5, 0.25], ["Zn", "2a", 0, 0, 0], ["Ge", "2b", 0, 0, 0.5], ["Se", "8i", 0.2451, 0.2451, 0.3709]], "relaxed_in": "r²SCAN", "starting_structure": "a calculated one from the Materials Project"}, "values": {"binding_energy_from_the_valence_band_top_eV": 932.24, "binding_energy_shift_eV": -0.46, "initial_state_part_eV": -1.14, "screening_part_eV": 0.69, "counted_from": "the valence band's top", "reference_counted_from": "the Fermi level"}, "ground_state": {"method": "r²SCAN", "program": "our DFT code", "energy_above_hull_meV_per_atom": 8, "magnetic_order": "none"}, "notes_on_the_results": {"notes": ["The permittivity couldn't be calculated, so the supercell is left charged, with no correction for that. The energies may be too low by 0.1 to 0.3 eV."]}, "run_times": {"this_property": ["VASP, r²SCAN ground state with its core levels, 2 runs: 18 s (1 atom, 26×26×26 k-mesh) and 1.7 min (8 atoms, 600 k-points) on 16 vCPUs (AMD EPYC).", "VASP, r²SCAN ΔSCF core-level binding energy from a ground state and a core-hole run, 2 runs: 3.9 min (27 atoms, 4×4×4 k-mesh) and 6.7 min (64 atoms, 9 k-points) on 16 vCPUs (AMD EPYC).", "Together these used 3.4 vCPU-hours.", "Its runs, timed or not, include those on its reference."]}}